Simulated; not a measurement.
{"formula": "PdPtB", "space_group": "P2/m", "property": "electric field gradients and quadrupole couplings", "method": {"name": "r²SCAN", "program": "our DFT code", "known_error": "These runs use's own PAW data, which differ from the ground state's."}, "notes": ["The gradients are for atoms at rest. Vzz is the tensor's principal value of largest size. A coupling is the size of eQVzz/h, for the isotope's tabulated quadrupole moment Q (Stone, IAEA, INDC(NDS)-0833, 2021). A site's number counts its element's sites in the structure's order.", "Spin–orbit coupling is left out, which can move the gradients at and beside Pt. In our tests it moved some heavy elements' by next to nothing, and Bi's in Bi₂Se₃ by over half.", "We haven't compared a gradient at Pt with measurement, so the known error doesn't cover it."], "caution": "Some of these results are doubtful; see the notes after them.", "values": {"sites": {"Pd": {"Vzz_1e21_V_per_m2": -5.78, "asymmetry": 0.97, "isotope": "105Pd", "quadrupole_coupling_size_MHz": 92.3, "highest_NQR_line_MHz": 24.5}, "Pt": {"Vzz_1e21_V_per_m2": -15.5, "asymmetry": 0.63, "Vzz_axis": "at 32° to its shortest bond (to B)"}, "B1": {"Vzz_1e21_V_per_m2": -0.7, "asymmetry": 0.99, "isotope": "11B", "quadrupole_coupling_size_MHz": 0.687, "highest_NQR_line_MHz": 0.395}, "B2": {"Vzz_1e21_V_per_m2": 0.69, "asymmetry": 0.95, "isotope": "11B", "quadrupole_coupling_size_MHz": 0.68, "highest_NQR_line_MHz": 0.388}}}, "structure": {"cell": {"a": 4.523, "b": 3.205, "c": 5.346, "beta": 91.98}, "sites": [["Pd", "2m", 0.2549, 0, 0.6585], ["Pt", "2n", 0.2479, 0.5, 0.1609], ["B", "1a", 0, 0, 0], ["B", "1h", 0.5, 0.5, 0.5]], "relaxed_in": "r²SCAN", "starting_structure": "a calculated one from the Open Quantum Materials Database"}, "ground_state": {"method": "r²SCAN", "program": "our DFT code", "energy_above_hull_meV_per_atom": 0, "magnetic_order": "none"}, "notes_on_the_results": {"notes": ["By Löwdin's projections in our DFT code, Pt's d orbitals hold 8.86 electrons, and dxy + dx²−y² − (dxz + dyz)/2 − dz² is +0.16, with z along the axis of Vzz. These counts move charge from anions to cations, so they compare only between sites with like neighbours, and to about 0.03 electron. A positive imbalance makes Vzz more positive, but uneven p orbitals, which aren't counted, often outweigh it.", "The gradient at Pd and Pt is what is left of large parts that cancel. In our repeats of gradients over 0.3 × 10²¹ V/m² that passed our other checks, our DFT code's and VASP's sizes differed by over a quarter at 3 of 36 sites of Pd.", "At Pd, B1 and B2, a coarser mesh of k-points may change the gradient by up to a quarter, or by 0.04 × 10²¹ V/m² where it is small.", "Where the asymmetry is near 1, Vzz's sign and axis say little."]}, "run_times": {"this_property": ["Our DFT code, r²SCAN single point with electric field gradients (6 atoms, 4,862 k-points): 2.7 min on 4 vCPUs (Intel Xeon).", "Our DFT code, r²SCAN single point with electric field gradients on a coarser k-mesh as a check (6 atoms, 2,352 k-points): 77 s on 4 vCPUs (Intel Xeon).", "Our DFT code, r²SCAN single point (6 atoms, 1,120 k-points): 22 s on 4 vCPUs (AMD EPYC).", "Together these used 17 vCPU-minutes."]}}